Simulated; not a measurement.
{"formula": "Ra2NpO2(PO4)2", "space_group": "C2/m", "property": "orbital make-up of the electronic states", "method": {"name": "r²SCAN+U (U = 1 eV on Np), with Löwdin's projections of the states", "program": "dft", "known_error": "We haven't tested it with a U on an f shell, and without a U another choice of orbitals often changes a share by 10 to 60% of itself, and typically moves a centre by 0.1 eV, or by 0.3 for an early metal's d and 0.7 for a metal's p."}, "notes": ["The DFT code projects the states on free atoms' orbitals, made orthogonal by Löwdin's method, and our own script averages over energy, so counts and shares are approximate.", "A shell's centre is the mean energy of the middle 80% of its filled states, over all its element's atoms, and its marks are the means around their 10% and 90% points. Its count includes its share of the bonds, so a formally empty shell has one too.", "What a shell has below the lowest energy that is counted, as in the 2s bands of N, O and F, is left out, so its count can be short.", "Energies are from the valence-band top, and states are counted down to −12 eV. A shell may have gaps between its marks, so its centre is a mean and needn't be a level. Weight in a distant band can pull a mark far out, and the centre too.", "The U lowers the filled states of the shell that it acts on and raises the empty ones, so these figures depend on its size.", "In reality the 5f states of Np are much changed by spin–orbit coupling and by correlation, which are left out, so their figures are only a rough guide.", "The shares of the highest filled and the lowest empty state are means over any states that are degenerate with them. Those within 0.3 eV can differ, since a flatter band nearby can outweigh that state.", "The rest of the states lies in shells that aren't named, such as most elements' outer s, or in no orbital, as between the atoms. Most metals' empty p shells aren't projected on, so their neighbours' counts and shares take in part of that weight.", "The empty d shell of Ra is projected on for the shares, and not for the counts.", "The d shells of Ra and Np are wide enough to take in part of the neighbours' states, so their weight in the filled states can be too high.", "The remaining notes are on the crystal's structure and ground state.", "Nearly all the compounds of Ra from which the hull is built are copies of like elements' compounds, so a missing competing phase is likelier than usual.", "The ground state's moments on neptunium are the spins alone, without the orbital moments that spin–orbit coupling brings. The real moments on neptunium, and their order, may be quite different, or they may vanish.", "With spin–orbit coupling a gap in r²SCAN+U is usually too narrow, so it needn't be nearer the real one than the gap without.", "r²SCAN+U can choose the wrong magnetic order, or give one to a crystal that really has none."], "caution": "The crystal's structure or ground state is in some doubt; see the notes after the results.", "values": {"filled_shells": {"Np 6d": {"electrons_per_atom": 1.7, "centre_eV": -3.61, "lower_mark_eV": -6.4, "upper_mark_eV": -2.0}, "Np 5f": {"electrons_per_atom": 3.7, "centre_eV": -1.44, "lower_mark_eV": -3.4, "upper_mark_eV": -0.1}, "P 3p": {"electrons_per_atom": 1.1, "centre_eV": -4.53, "lower_mark_eV": -5.7, "upper_mark_eV": -2.4}, "O 2p": {"electrons_per_atom": 4.9, "centre_eV": -2.39, "lower_mark_eV": -5.5, "upper_mark_eV": -0.4}}, "shares_within_0.3_eV_of_the_valence_band_top_percent": {"O 2p": 77, "Np 5f": 20, "Ra 6d": 1, "the rest": 2}, "shares_within_0.3_eV_of_the_conduction_band_bottom_percent": {"Np 5f": 87, "O 2p": 10, "the rest": 2}, "shares_of_the_highest_filled_state_percent": {"O 2p": 49, "Np 5f": 49, "the rest": 2}, "shares_of_the_lowest_empty_state_percent": {"Np 5f": 88, "O 2p": 9, "P 3p": 1, "Ra 6d": 1, "the rest": 2}, "other_spins_edge_below_the_valence_band_top_eV": 0.03, "other_spins_edge_above_the_conduction_band_bottom_eV": 0.42, "top_and_bottom_have_opposite_spins": false}, "structure": {"cell": {"a": 12.829, "b": 5.493, "c": 7.197, "beta": 102.46}, "sites": [["Ra", "4i", 0.3365, 0, 0.2926], ["Np", "2a", 0, 0, 0], ["P", "4i", 0.3563, 0, 0.7785], ["O", "4i", 0.0318, 0, 0.7729], ["O", "4i", 0.2478, 0, 0.6415], ["O", "4i", 0.4479, 0, 0.6766], ["O", "8j", 0.1361, 0.2747, 0.0849]], "relaxed_in": "r²SCAN+U (U = 1 eV on Np)", "starting_structure": "a guess, made by putting other elements into another crystal's structure, with its cell estimated from like compounds, by learned potentials and a fit to DFT's volumes"}, "ground_state": {"method": "r²SCAN+U", "program": "dft", "energy_above_hull_meV_per_atom": 0, "magnetic_order": "ferromagnetic", "kind_of_order_is_decided_in_this_method": false}, "notes_on_the_results": {"notes": ["The remaining notes are on the crystal's structure and ground state.", "The magnetic order is undecided, since the lowest states are too close to rank with confidence.", "The gap depends on the order: in r²SCAN+U and on the same k-points, another state, with opposed spins and no net moment, has a gap that is 0.07 eV wider.", "The electrons with a U may settle in several states, and this is the lowest that a search found in this cell."]}, "run_times": {"this_property": ["r²SCAN+U single point with density of states, 2 runs (15 atoms, 100 k-points, 968-point k-mesh for the density of states, spin-polarised): 53 s to 2.0 min each on 16 vCPUs.", "Of these, the runs added for the analysis of the shells (methods run: r²SCAN+U) used 14 vCPU-minutes.", "Of these, the runs added for the analysis of the band edges (methods run: r²SCAN+U) used 33 vCPU-minutes.", "A calculation may also rest on runs that weren't added for it."]}}